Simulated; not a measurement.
{"formula": "La3RhPt", "space_group": "P2_1/m", "property": "optical response and colour of a metal", "method": {"name": "r²SCAN", "program": "dft", "known_error": "In our tests on 21 metals, its reflectance near 633 nm missed the measured one by 4 percentage points in the median, but by 19 to 28 in copper, TiN and AuAl₂, and in an earlier test by 38 in VN."}, "notes": ["The spectrum is that of independent particles, without local fields or spin–orbit coupling. The free electrons' damping isn't calculated, but taken as 0.1 eV. The transitions between bands are smeared by 0.1 eV, and their lifetimes, which would smooth peaks and dips, are left out.", "A reflectance is a flat surface's at normal incidence, and the colour is that of its mirror reflection in daylight. They and ε are means over polarisations. The film is free-standing and has that mean ε, and the sunlight is AM1.5G. The sphere is far smaller than the wavelength, and a value for a range is a mean over photon energy. The dip is the lowest clear local minimum from 390 to 750 nm, and its place is only rough.", "r²SCAN misplaces the f levels of La, so the transitions from or to them are unreliable.", "The lowest plasmon is taken as the first energy at which ε₁ rises through zero with an ε₂ under 2, or under 5 if that zero is sharp. The strongest peak of energy loss can lie far higher. Over 8 eV ε₁ often grazes zero, so the plasmon can be many eV wide, and another zero could have counted. Its energy hasn't been tested against measurement."], "structure": {"cell": {"a": 8.637, "b": 4.015, "c": 8.724, "beta": 103.27}, "sites": [["La", "2e", 0.0083, 0.25, 0.2129], ["La", "2e", 0.6374, 0.25, 0.8954], ["La", "2e", 0.6757, 0.25, 0.4232], ["Rh", "2e", 0.3272, 0.25, 0.3327], ["Pt", "2e", 0.2667, 0.25, 0.8313]], "relaxed_in": "r²SCAN", "starting_structure": "a calculated one from the Alexandria database"}, "values": {"unscreened_plasma_energy_of_free_electrons_eV": 2.52, "least_unscreened_plasma_energy_over_polarisations_eV": 2.02, "polarisation_of_plasmon_and_onset": "in the direction in which the crystal conducts best", "lowest_plasmon_eV": 10.67, "interband_onset_eV": null, "reflectance_percent": {"450 nm": 44, "550 nm": 50, "633 nm": 53, "650 nm": 54}, "permittivity_at_633_nm": {"ε1": -2.3, "ε2": 16}, "dip_in_reflectance": {"wavelength_nm": 470, "reflectance_percent": 44}, "interband_ε2": {"0.5 eV": 67, "0.75 eV": 49, "1 eV": 37, "1.25 eV": 32, "1.5 eV": 24, "2 eV": 15, "3 eV": 13, "5 eV": 8.4}, "plasmonic_quality_−ε1/ε2_at_633_nm": 0.15, "colour_CIELAB": {"L*": 76, "a*": 1, "b*": 6, "C*": 6}, "sunlight_absorbed_by_an_opaque_piece_percent": 43, "daylight_through_a_10_nm_film_percent": 31, "width_of_hyperbolic_range_eV": 0.0, "absorption_of_a_small_sphere_in_water_um2_per_um3": {"400 to 700 nm": 18, "700 to 1350 nm": 5.4}, "mean_interband_ε2_from_800_to_2500_nm": 40}, "ground_state": {"method": "r²SCAN", "program": "dft", "energy_above_hull_meV_per_atom": 39, "magnetic_order": "none"}, "notes_on_the_results": {"notes": ["The free electrons' plasma energy is 2.52 eV (2.8 at 35° from c, 2.7 along b and 2.0 at 48° from a). The plasmon is given for light polarised in the direction in which the crystal conducts best. That polarisation's ε₁ first rises through zero at 2.59 eV, but with an ε₂ of 10 that is too damped to count as a plasmon. The lowest zero that is sharp, or has little loss, is the plasmon at 10.67 eV.", "For light polarised in the direction in which the crystal conducts best, the ε₂ of the transitions between bands is already over 1 at 0.3 eV, the lowest energy that is looked at, so no onset is given. A clear window, in which it stays under 1 just above the plasmon, is looked for only where the plasmon lies under 5 eV.", "At 633 nm, depending on the polarisation, the reflectance runs from 51 to 55%, a contrast of 4 points.", "The absorption of a small sphere of it in water has no strong, clear peak between 0.5 and 5 eV, but rises to 63 μm² per μm³ by 5 eV. The sphere's plasmon needs ε₁ near −3.5 and a small ε₂.", "From 0.3 eV, the lowest energy that is looked at, to 1.18 eV, ε₁ is negative for one polarisation and positive for another, and that is the widest of several such stretches. But to count as hyperbolic it has to be larger in size than ε₂ in both, and no such range is 0.05 eV wide. Within that stretch it comes nearest at 0.73 eV, where ε is −14 + 56i at 24° from a and 13 + 53i at 38° from c."]}, "run_times": {"this_property": ["r²SCAN single point with independent-particle optics (10 atoms, 192 k-points, 96-point k-mesh for the optics, 242 bands, k·p interpolation between the k-points): 3.3 min on 4 vCPUs (AMD EPYC)."]}}